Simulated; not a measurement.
{"formula": "K4(O2)Br3", "space_group": "C2/c", "property": "refractive index and optical absorption", "method": {"name": "r²SCAN+rVV10 by independent particles, moved to HSE06's gap, without excitons, local fields, phonons or spin–orbit coupling", "program": "dft", "known_error": "We have no test on magnets, and in our tests on 54 other crystals with direct gaps over 1.2 eV, it missed the refractive index measured below the gap by 3% on average."}, "notes": ["The onsets share the error of HSE06's gap. We have no test on such magnets, and in our tests on 44 magnetic insulators of 3d metals HSE06 missed the measured gap by 0.7 eV on average.", "Coordinates of k are in the reciprocal axes of the conventional cell.", "The remaining notes are on the crystal's structure and ground state.", "Where the moments lie on non-metals, the gap in r²SCAN+rVV10 can be far narrower than a hybrid functional's.", "r²SCAN+rVV10 can choose the wrong magnetic order, or give one to a crystal that really has none."], "caution": "Some of these results are doubtful; see the notes after them.", "values": {"refractive_index_at_long_wavelengths": 1.54, "electronic_permittivity": 2.38, "refractive_index_at_589_nm": 1.56, "refractive_index_at_589_nm_by_polarisation": {"at 29° from c": 1.55, "along b": 1.56, "at 32° from a": 1.58}, "birefringence_at_long_wavelengths": 0.027, "birefringence_at_589_nm": 0.029, "abbe_number": 46, "onset_of_direct_absorption_at_1_per_μm_eV": 4.62, "onset_above_band_gap_eV": 1.81, "onset_of_direct_absorption_at_10_per_μm_eV": 7.22, "direct_absorption_at_589_nm_per_μm": 0, "efficiency_of_an_ideal_solar_cell_0.5_μm_thick_by_direct_absorption_percent": 0.3}, "structure": {"cell": {"a": 15.347, "b": 8.646, "c": 8.018, "beta": 92.75}, "sites": [["K", "8f", 0.0564, 0.2239, 0.0159], ["K", "8f", 0.2223, 0.427, 0.2812], ["O", "8f", 0.2223, 0.2955, 0.9563], ["Br", "4e", 0, 0.5151, 0.25], ["Br", "8f", 0.1322, 0.1122, 0.4053]], "relaxed_in": "r²SCAN+rVV10", "starting_structure": "a calculated one from the Alexandria database"}, "ground_state": {"method": "r²SCAN+rVV10", "program": "dft", "energy_above_hull_meV_per_atom": 53, "magnetic_order": "ferromagnetic", "kind_of_order_is_decided_in_this_method": false}, "notes_on_the_results": {"notes": ["Every transition is moved up by 1.76 eV, which makes the least direct gap 2.82 eV, as in HSE06. That is also its band gap, to within 0.02 eV.", "The transition across r²SCAN+rVV10's least direct gap, at the zone-boundary point k = (1, 0, 0), is forbidden or nearly so: its Kane energy 2|p|²/m is under 0.01 eV. No transition at that point up to 3.0 eV higher has a mean Kane energy of 1 eV.", "Direct absorption that is under 1 per μm, but can still matter in a thick piece, begins at the least direct gap of 2.82 eV.", "The polarisations' onsets lie close together: their spread, from where one reaches 1 per μm to where all do, is 0.07 eV.", "Up to 10 eV, the mean ε₂, smoothed by 0.1 eV, has peaks of 0.12 at 5.0 eV, 2.0 at 7.5 eV and 2.3 at 8.9 eV.", "Sunlight (AM1.5G) offers 3.0 mA/cm² above the band gap of 2.81 eV, of which a film 500 nm thick on a mirror, with no reflection at its front, absorbs 0.1. With only the radiative loss of a perfect absorber with that gap, a film's efficiency would be 0.3%. That is as uncertain as the absorption near the edge.", "The shift exceeds the gap that it corrects, so the strength of the absorption near the edge is uncertain. Where that absorption is strong, the index is uncertain too, even at long wavelengths. In a magnet one shift for all transitions is crude, and those within an ion's own shell, which colour many such crystals, are missing.", "The remaining notes are on the crystal's structure and ground state.", "The magnetic order is undecided, since the lowest states are too close to rank with confidence."]}, "run_times": {"this_property": ["HSE06 single point with band energies (18 atoms, 18 k-points, bands at 4 k-points, spin-polarised): 30 s on 16 vCPUs (AMD EPYC).", "r²SCAN+rVV10 single point with independent-particle optics (18 atoms, 84 k-points, 42-point k-mesh for the optics, 164 bands, k·p interpolation between the k-points, spin-polarised): 29 s on 16 vCPUs (AMD EPYC).", "r²SCAN+rVV10 single point with independent-particle optics (18 atoms, 84 k-points, 1 k-point for the optics, 29 empty bands, spin-polarised): 37 s on 16 vCPUs (AMD EPYC).", "Together these used 26 vCPU-minutes."]}}